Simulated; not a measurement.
{"formula": "La8PtIn2", "space_group": "C2/m", "property": "plasma frequency and Fermi velocity", "method": {"name": "r²SCAN", "program": "The DFT code and BoltzTraP2 26.3.1", "known_error": "In our tests on 28 metals, its plasma frequencies missed the measured ones by 13% in the median and were mostly too high, most of all in the magnets Fe and FeSn, at 1.7 and 2.6 times the measured."}, "notes": ["BoltzTraP2 interpolated the bands from 1352 irreducible k-points. The sums over the Fermi surface are at 300 K, without spin–orbit coupling. The plasma frequency is Drude's, unscreened. All electrons are taken to have one mean free path λ, which isn't calculated. Correlations that make electrons heavier are left out."], "values": {"plasma_frequency_eV": 2.14, "rms_fermi_velocity_1e5_m_per_s": 2.52, "resistivity_times_mean_free_path_1e-16_ohm_m2": 28.8, "lowest_plasma_frequency_eV": 1.74, "highest_plasma_frequency_eV": 2.35, "resistivity_times_mean_free_path_along_best_axis_1e-16_ohm_m2": 24.7, "resistivity_times_mean_free_path_along_worst_axis_1e-16_ohm_m2": 38.8}, "structure": {"cell": {"a": 18.999, "b": 5.598, "c": 6.985, "beta": 108.51}, "sites": [["La", "4i", 0.0932, 0, 0.4156], ["La", "4i", 0.1518, 0, 0.9357], ["La", "4i", 0.2876, 0, 0.7582], ["La", "4i", 0.4938, 0, 0.2196], ["Pt", "2a", 0, 0, 0], ["In", "4i", 0.3242, 0, 0.3102]], "relaxed_in": "r²SCAN", "starting_structure": "a calculated one from the Alexandria database"}, "ground_state": {"method": "r²SCAN", "program": "dft", "energy_above_hull_meV_per_atom": 34, "magnetic_order": "none"}, "notes_on_the_results": {"notes": ["The plasma frequency is 2.35 eV at 22° from the normal to the ab plane, 2.28 at 4° from [10−1] and 1.74 along b, with a root mean square of 2.14. On their own k-mesh, these sums have 0.89 states per eV and atom at the Fermi level.", "The resistivity times λ is 24.7 × 10⁻¹⁶ Ω m² at 21° from the normal to the ab plane, 26.4 at 3° from [10−1] and 38.8 along b, with a harmonic mean of 28.8."]}, "run_times": {"this_property": ["r²SCAN single point with band energies, 7 runs (11 atoms, 144 k-points): from 24 s (bands at 70 k-points) to 99 s (bands at 1,352 k-points) on 16 vCPUs (AMD EPYC), summing to 5.8 min.", "BoltzTraP2, band interpolation and Boltzmann transport, 4 runs (11 atoms): from 3 s (8 bands, 70 irreducible k-points) to 7 s (9 bands, 1,352 irreducible k-points) on 4 vCPUs (AMD EPYC), summing to 17 s.", "Together these used 94 vCPU-minutes."]}}